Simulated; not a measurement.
{"material": "amorphous SiO₂/largely crystalline HfO₂ with an oxide layer of 75% Y and 25% Sr", "family": "dipole layers between amorphous silica and largely crystalline hafnia", "design": {"dopant": "Sr", "codopant": "Y", "share": 75}, "added_cations_1e14_per_cm2": {"Sr": 1.81, "Y": 5.44}, "method": "Learned potentials made this structure. NEP89 quenched the two films, and PET-MAD relaxed them, and then, with every mass set to 25 u, melted the middle of the stack at 5000 K, held it at 3200 K for 4.5 ps, cooled it to 1400 K in 9 ps and then to 100 K, and relaxed it. r²SCAN at 500 eV (PAW, Γ point, dipole correction) then relaxed it for up to 12 steps, towards 0.12 eV/Å. Atoms tagged 0 stayed where the potentials put them, and those tagged 2 moved as one body. The undoped stacks' and crystalline oxides' values were calculated beforehand in the DFT code, with the same PAW files. A threshold shift is the vacuum step of a blank, which is the same stack with a layer of HfO₂, less this stack's.", "check_against_measurements": "This method missed its check: for six elements, differences between mean shifts were 0.32 V off, where 0.25 was allowed and predicting no change gives 0.44. That supports a large change's direction, and not its size. The other quantities are unchecked. Measured with Sr alone, in other stacks: the most negative of five caps of unknown dose (Kirsch et al., Applied Physics Letters, 2008), whose shifts were 0.25 to 0.6 V in size (Sivasubramani et al., VLSI Symposium 2007). Measured with Y alone, in other stacks: −0.14 V for 0.1 nm of its oxide, and −0.22 V for 0.7 nm (Zheng et al., IEEE Transactions on Electron Devices, 2022).", "limits": "There is no silicon channel, gate metal or fixed charge, and the layer was put at the interface by hand. The potentials have no explicit long-range electrostatics. PET-MAD's energies favour large dipoles more than r²SCAN's do, so it probably exaggerates differences between layers. The slab's free faces can set its gap. The melt's height is fixed by an assumed volume for each oxide, which the added thickness mostly repeats.", "note": "This is one small glass. Its step scatters from glass to glass by 0.6 to 1.2 V, depending on the layer, so only the mean of many is a prediction. A state's shares are as the DFT code divides it among the atoms, and another division would give other shares.", "zero_of_the_shifts": "The blank only adds HfO₂ to HfO₂, which should shift nothing, yet its vacuum step lies 0.26 ± 0.05 V from that of the stack with no layer, for an unknown cause. So the zero of these shifts is unsure by about that much, and those from the blank were mostly more negative than the measured ones.", "threshold_shift_of_all_cells_V": {"mean": -0.587, "standard_error": 0.08, "cells": 128, "mean_from_the_stack_with_no_layer": -0.322}, "r2SCAN": {"vacuum_step_hafnia_less_silica_eV": -2.296, "slab_gap_eV": 3.659, "highest_filled_state_shares": {"O": 0.95, "Si": 0.03, "Hf": 0.0, "Sr": 0.0, "Y": 0.01}, "lowest_empty_state_shares": {"O": 0.43, "Si": 0.0, "Hf": 0.56, "Sr": 0.01, "Y": 0.0}, "threshold_shift_V": 0.352, "largest_force_left_eV_per_angstrom": 0.103, "dopants": {"Sr": {"effective_coordination_number": 6.09, "oxygen_bond_angstrom": 2.516, "share_of_its_oxygens_on_Si": 0.29, "share_of_its_oxygens_on_Hf": 0.71}, "Y": {"effective_coordination_number": 5.27, "oxygen_bond_angstrom": 2.274, "share_of_its_oxygens_on_Si": 0.4, "share_of_its_oxygens_on_Hf": 0.64}}, "Si_O_Si_bridges": 43, "oxygens_on_one_Si": 10, "O_O_bonds": 0}, "structure_from_the_learned_potentials": {"cell_angstrom": [10.5, 10.5, 29.0], "elements": "O O O O O Si Si O Si Si Si Si O O O O O O Si O O O Si O Si Si O Si Si O O O O O O Si O O O O Si O O O O Si Si Si O O O Si Si Si O O O O O O O Si O O O Si O O Si Si O O Hf Hf O Hf Hf O Hf O O O O O Hf O O O O Hf O O Hf Hf Hf Hf Hf O Hf O O Hf Hf O O O O O O O O Hf O O Hf O Hf O O O O O Hf O O Hf O O O O O Hf O O O O Hf O Hf O O O Hf O Sr Y Sr O Y Y O O O O O Y O Y O O O O Y", "tags": "1110001010101101001111000100110001011100111010110101001111011100011100002121211222111211111221211111222121112222222222212111111221222111211212221111111111111111111", "positions_angstrom": [[7.295, 0.723, 9.593], [1.172, 7.842, 9.5], [0.011, 8.29, 12.27], [3.056, 2.138, 5.179], [9.836, 2.84, 7.472], [6.588, 8.017, 8.428], [9.596, 6.913, 12.149], [6.633, 6.939, 7.224], [2.715, 8.246, 9.194], [5.746, 5.693, 6.736], [7.067, 2.536, 13.158], [9.728, 3.36, 5.917], [9.271, 9.763, 10.36], [4.0, 4.892, 12.759], [7.892, 8.933, 8.274], [2.535, 0.655, 10.786], [4.562, 0.267, 6.346], [6.863, 2.815, 7.412], [6.64, 7.458, 11.454], [1.384, 2.794, 11.91], [6.327, 1.571, 12.048], [6.32, 7.381, 9.863], [1.737, 2.535, 6.013], [1.404, 1.349, 7.089], [3.181, 6.99, 6.592], [0.942, 6.267, 9.872], [0.522, 5.616, 8.421], [4.098, 9.515, 7.213], [9.714, 9.696, 11.9], [4.095, 6.23, 16.945], [2.936, 9.624, 8.364], [5.341, 8.984, 8.102], [10.031, 4.957, 6.042], [0.324, 0.411, 12.035], [1.696, 6.51, 6.191], [1.166, 1.446, 11.062], [3.416, 8.561, 10.61], [3.322, 9.878, 12.89], [3.284, 7.019, 8.226], [5.412, 4.876, 8.098], [3.596, 10.038, 11.262], [0.47, 1.714, 9.614], [9.386, 5.987, 13.409], [1.871, 3.975, 6.781], [4.94, 0.14, 10.601], [6.883, 3.196, 5.817], [2.735, 5.918, 12.336], [5.552, 5.291, 13.313], [3.531, 8.483, 6.09], [0.632, 2.54, 14.55], [0.426, 2.668, 5.057], [3.361, 8.578, 13.94], [5.512, 3.273, 8.212], [0.095, 1.511, 8.044], [10.257, 5.961, 10.94], [6.179, 6.02, 12.036], [6.065, 8.706, 12.249], [3.286, 7.302, 12.938], [6.562, 4.777, 5.688], [8.248, 7.507, 11.519], [8.721, 9.965, 13.116], [8.46, 10.223, 9.054], [9.449, 0.382, 7.946], [4.343, 6.039, 6.012], [8.344, 2.953, 5.209], [6.052, 1.288, 10.469], [5.558, 2.659, 9.715], [1.571, 5.269, 13.216], [0.892, 5.282, 6.882], [4.426, 1.811, 5.97], [4.299, 2.592, 7.393], [5.72, 2.302, 5.122], [7.337, 1.82, 23.513], [1.527, 0.519, 18.684], [2.084, 0.676, 23.932], [0.535, 7.972, 19.672], [3.836, 1.827, 23.513], [5.514, 4.163, 20.212], [8.889, 8.956, 17.022], [2.081, 5.93, 23.94], [0.334, 3.08, 21.934], [9.084, 8.37, 23.882], [2.042, 4.386, 15.859], [4.81, 6.577, 19.618], [3.875, 8.286, 19.522], [5.589, 0.676, 23.936], [7.749, 1.354, 18.734], [3.904, 1.993, 14.853], [6.755, 6.411, 17.536], [7.229, 2.941, 19.793], [0.042, 9.528, 18.554], [0.332, 5.605, 22.126], [3.832, 7.08, 23.51], [3.973, 1.754, 16.746], [9.085, 9.738, 22.404], [3.826, 2.577, 19.922], [6.066, 0.038, 18.72], [5.456, 9.386, 20.314], [0.517, 3.478, 19.761], [9.045, 4.013, 20.203], [9.082, 5.928, 23.943], [0.333, 1.823, 23.513], [5.585, 9.741, 22.408], [7.304, 8.62, 15.749], [5.584, 5.932, 23.94], [2.242, 4.318, 20.325], [10.029, 7.255, 16.735], [4.867, 8.816, 17.839], [7.336, 0.355, 22.115], [5.583, 3.118, 23.888], [9.085, 3.115, 23.896], [2.083, 9.744, 22.404], [2.081, 8.371, 23.876], [0.333, 8.331, 21.923], [7.335, 7.077, 23.512], [0.333, 0.358, 22.118], [9.084, 4.487, 22.421], [7.343, 3.078, 21.934], [5.58, 8.372, 23.882], [3.656, 0.746, 18.636], [3.835, 8.332, 21.924], [9.444, 6.87, 19.432], [0.666, 3.096, 16.522], [9.249, 3.664, 16.254], [0.147, 2.05, 18.36], [5.228, 5.157, 18.258], [7.013, 3.923, 18.043], [7.339, 8.327, 21.926], [3.833, 5.604, 22.127], [9.293, 0.19, 16.208], [3.837, 0.358, 22.12], [5.584, 4.492, 22.418], [2.086, 3.118, 23.888], [7.624, 9.242, 18.506], [1.895, 1.839, 20.125], [4.072, 3.378, 18.002], [0.332, 7.079, 23.51], [4.752, 8.803, 14.769], [5.58, 7.52, 16.18], [9.083, 0.671, 23.934], [0.51, 4.646, 18.05], [7.336, 5.604, 22.126], [2.081, 4.491, 22.417], [3.836, 3.08, 21.931], [0.628, 0.023, 14.564], [2.639, 3.328, 13.846], [7.125, 7.334, 19.867], [6.149, 3.814, 13.559], [6.719, 9.886, 13.914], [8.939, 5.455, 17.607], [2.101, 7.343, 18.659], [2.319, 5.874, 10.74], [5.619, 1.612, 20.068], [7.137, 1.584, 14.478], [1.926, 1.241, 16.76], [7.894, 1.932, 16.548], [2.107, 9.465, 20.208], [1.837, 6.508, 16.531], [8.452, 2.974, 12.543], [5.8, 0.977, 16.908], [2.171, 8.424, 15.044], [5.634, 6.147, 14.665], [10.179, 4.016, 13.01]]}, "structure_after_r2SCAN": {"cell_angstrom": [10.5, 10.5, 29.0], "elements": "O O O O O Si Si O Si Si Si Si O O O O O O Si O O O Si O Si Si O Si Si O O O O O O Si O O O O Si O O O O Si Si Si O O O Si Si Si O O O O O O O Si O O O Si O O Si Si O O Hf Hf O Hf Hf O Hf O O O O O Hf O O O O Hf O O Hf Hf Hf Hf Hf O Hf O O Hf Hf O O O O O O O O Hf O O Hf O Hf O O O O O Hf O O Hf O O O O O Hf O O O O Hf O Hf O O O Hf O Sr Y Sr O Y Y O O O O O Y O Y O O O O Y", "tags": "1110001010101101001111000100110001011100111010110101001111011100011100002121211222111211111221211111222121112222222222212111111221222111211212221111111111111111111", "positions_angstrom": [[7.323, 0.724, 9.548], [1.173, 7.842, 9.498], [0.112, 8.294, 12.214], [3.056, 2.138, 5.179], [9.836, 2.84, 7.472], [6.588, 8.017, 8.428], [9.688, 6.923, 12.124], [6.633, 6.939, 7.224], [2.715, 8.244, 9.179], [5.746, 5.693, 6.736], [7.182, 2.503, 13.055], [9.728, 3.36, 5.917], [9.32, 9.755, 10.316], [4.107, 4.838, 12.549], [7.892, 8.933, 8.274], [2.618, 0.682, 10.723], [4.562, 0.267, 6.346], [6.863, 2.815, 7.412], [6.749, 7.404, 11.416], [1.473, 2.833, 11.786], [6.432, 1.518, 11.984], [6.349, 7.371, 9.853], [1.737, 2.535, 6.013], [1.404, 1.349, 7.089], [3.181, 6.99, 6.592], [0.985, 6.257, 9.848], [0.522, 5.616, 8.421], [4.098, 9.515, 7.213], [9.8, 9.694, 11.832], [4.168, 6.084, 16.715], [2.936, 9.624, 8.364], [5.341, 8.984, 8.102], [10.031, 4.957, 6.042], [0.414, 0.408, 11.955], [1.696, 6.51, 6.191], [1.242, 1.459, 10.995], [3.434, 8.552, 10.58], [3.349, 9.847, 12.827], [3.284, 7.019, 8.226], [5.412, 4.876, 8.098], [3.637, 10.03, 11.207], [0.489, 1.72, 9.592], [9.488, 6.001, 13.39], [1.871, 3.975, 6.781], [5.006, 0.094, 10.583], [6.883, 3.196, 5.817], [2.842, 5.893, 12.242], [5.64, 5.208, 13.144], [3.531, 8.483, 6.09], [0.758, 2.454, 14.337], [0.426, 2.668, 5.057], [3.452, 8.527, 13.837], [5.512, 3.273, 8.212], [0.095, 1.511, 8.044], [10.343, 5.924, 10.955], [6.376, 5.914, 11.922], [6.146, 8.616, 12.241], [3.451, 7.254, 12.835], [6.562, 4.777, 5.688], [8.357, 7.5, 11.45], [8.822, 9.952, 13.056], [8.476, 10.213, 9.035], [9.449, 0.382, 7.946], [4.343, 6.039, 6.012], [8.344, 2.953, 5.209], [6.087, 1.268, 10.423], [5.56, 2.643, 9.712], [1.708, 5.275, 13.186], [0.892, 5.282, 6.882], [4.426, 1.811, 5.97], [4.299, 2.592, 7.393], [5.72, 2.302, 5.122], [7.371, 1.631, 23.245], [1.582, 0.36, 18.414], [2.118, 0.488, 23.664], [0.596, 7.809, 19.402], [3.87, 1.638, 23.245], [5.552, 3.994, 19.948], [8.989, 8.816, 16.808], [2.115, 5.741, 23.672], [0.367, 2.891, 21.666], [9.118, 8.181, 23.614], [2.179, 4.223, 15.686], [4.868, 6.405, 19.368], [3.926, 8.103, 19.28], [5.622, 0.487, 23.668], [7.832, 1.179, 18.552], [4.025, 1.877, 14.628], [6.822, 6.225, 17.313], [7.266, 2.78, 19.539], [0.113, 9.365, 18.291], [0.365, 5.416, 21.858], [3.865, 6.891, 23.242], [4.068, 1.553, 16.497], [9.118, 9.549, 22.136], [3.865, 2.397, 19.656], [6.148, -0.14, 18.489], [5.508, 9.211, 20.069], [0.548, 3.312, 19.493], [9.078, 3.849, 19.945], [9.115, 5.739, 23.675], [0.367, 1.634, 23.245], [5.619, 9.552, 22.139], [7.392, 8.473, 15.562], [5.617, 5.743, 23.672], [2.281, 4.137, 20.059], [10.134, 7.122, 16.504], [4.952, 8.658, 17.632], [7.37, 0.166, 21.847], [5.617, 2.93, 23.619], [9.119, 2.926, 23.628], [2.117, 9.555, 22.136], [2.114, 8.182, 23.608], [0.367, 8.142, 21.655], [7.368, 6.888, 23.244], [0.367, 0.169, 21.85], [9.117, 4.298, 22.153], [7.377, 2.889, 21.666], [5.614, 8.184, 23.614], [3.695, 0.561, 18.383], [3.868, 8.143, 21.656], [9.506, 6.718, 19.168], [0.768, 2.962, 16.287], [9.357, 3.559, 15.981], [0.186, 1.887, 18.082], [5.279, 4.988, 17.993], [7.07, 3.707, 17.759], [7.372, 8.138, 21.658], [3.867, 5.416, 21.859], [9.365, 0.052, 16.012], [3.871, 0.169, 21.852], [5.618, 4.304, 22.15], [2.12, 2.929, 23.62], [7.713, 9.071, 18.293], [1.932, 1.672, 19.855], [4.15, 3.185, 17.736], [0.366, 6.89, 23.242], [4.816, 8.78, 14.689], [5.669, 7.407, 15.992], [9.116, 0.483, 23.666], [0.563, 4.494, 17.817], [7.37, 5.415, 21.858], [2.115, 4.302, 22.148], [3.87, 2.891, 21.663], [0.745, -0.069, 14.417], [2.764, 3.259, 13.669], [7.183, 7.15, 19.607], [6.211, 3.739, 13.458], [6.821, 9.854, 13.846], [9.024, 5.326, 17.315], [2.169, 7.183, 18.403], [2.38, 5.862, 10.665], [5.657, 1.447, 19.801], [7.275, 1.552, 14.362], [1.998, 1.084, 16.498], [8.017, 1.834, 16.398], [2.151, 9.295, 19.957], [1.923, 6.367, 16.259], [8.547, 2.99, 12.429], [5.9, 0.779, 16.673], [2.248, 8.329, 14.91], [5.668, 6.085, 14.474], [10.273, 4.03, 12.903]]}, "run_times": ["melt and quench of 2 cells with the learned potential PET-MAD, 64 runs (163 atoms): 2,223 to 6,086 s each on 4 vCPUs (AMD EPYC, Intel Xeon).", "r²SCAN relaxation, 128 runs (163 atoms): 107 to 1,267 s each on 16 vCPUs (AMD EPYC, Intel Xeon).", "HSE06 single point, 4 runs (163 atoms): 440 to 743 s each on 16 vCPUs (AMD EPYC)."]}